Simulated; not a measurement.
{"material": "amorphous Hf₆₁Al₂₂Sc₉Y₈ oxynitride with 9% N", "family": "amorphous high-κ oxides", "design": {"base": "Hf", "second": "Y", "second_percent": 8, "third": "Al", "third_percent": 22, "fourth": "Sc", "fourth_percent": 9, "nitrogen": 9}, "nominal_atomic_percent": {"Al": 8.07, "Hf": 22.37, "N": 5.7, "O": 57.63, "Sc": 3.3, "Y": 2.93}, "method": "One cell of this glass, which learned potentials quenched from the melt and DFT then relaxed. One cell's values scatter about the glass's. Springs kept the hot anions from pairing. So fast a quench leaves more disorder than a real glass has, and the composition may really crystallise or unmix. VASP then calculated the cells in r²SCAN+rVV10 at one k-point, without spin. A cell counts as relaxed if no force is over 0.15 eV/Å. A learned potential proposes how the ions follow a strain or a field, and directions in which it slides are pinned. That can leave one cell's modulus a fifth too high. The moduli are Voigt's averages, an upper bound. Neighbours are counted within 1.32 times the cation's usual distance to its three nearest anions, and their means are over the cations. The mean bond length averages each kind of bond's median. The formation energy is from the elements' crystals and molecules, whose runs had their own cutoff and k-meshes, with no correction. The electrons' responses are plain r²SCAN's. The spectrum is of independent electrons on a finer mesh, with the empty bands raised by HSE06's shift. Tauc's line is fitted where α is 30,000 to 200,000 per cm, and no gap is given where it ends well below the cells' lowest transitions. The index is at 633 nm, from ε∞ in a finite field, with that spectrum's dispersion.", "check_against_measurements": {"summary": "Against measurements on dense films and bulk glasses of oxides and oxynitrides, this method's mean error, and its root-mean-square error in a change, were: density 1% low and 5% (45 cases); Young's modulus 18% low and 21% (29 cases); index 1% high and 3% (34 cases); dielectric constant κ 3% low and 37% (76 cases); Tauc gap 13% low and 23% (31 cases, and 1 with no value). Over amorphous materials of all sorts, they were 1% high and 2% for 50 bond lengths, and 1% high and 13% for 53 coordination numbers. No formation energy or thermal conductivity was compared.", "properties": {"density": {"bar": "met", "least_change_taken_as_resolved": "12%"}, "Young's modulus": {"bar": "missed, with an error in a change of 21% (23% among films), against a bar of 11% and 64% for predicting no change", "least_change_taken_as_resolved": "26%"}, "refractive index": {"bar": "missed, with an error in a change of 4.1% among films, against a bar of 3.5% and 19% for predicting no change", "least_change_taken_as_resolved": "7%"}, "dielectric constant κ": {"bar": "missed, with an error in a change of 37% (45% among films), against a bar of 15% and 90% for predicting no change", "least_change_taken_as_resolved": "57%"}, "Tauc gap": {"bar": "missed, with an error in a change of 23%, against a bar of 9% and 39% for predicting no change", "least_change_taken_as_resolved": "26%"}, "mean bond length": {"bar": "missed, with an error in a change of 2.7% among films, against a bar of 2% and 22% for predicting no change", "least_change_taken_as_resolved": "4%"}, "mean coordination number": {"bar": "missed, with an error in a change of 13% (15% among films), against a bar of 10% and 69% for predicting no change", "least_change_taken_as_resolved": "17%"}}}, "atoms_in_the_cell": {"Al": 8, "Hf": 23, "N": 6, "O": 58, "Sc": 3, "Y": 3}, "density_g_per_cm3": 7.8, "youngs_modulus_gpa": 158.826, "mean_coordination": 5.892, "mean_bond_length_angstrom": 2.083, "formation_energy_ev_per_atom": -3.449, "static_dielectric_constant": 18.566, "refractive_index": 2.085, "tauc_gap_ev": 4.222, "bulk_modulus_gpa": 138.416, "shear_modulus_gpa": 60.678, "electronic_dielectric_constant": 4.202, "hse06_gap_between_levels_at_gamma_ev": 3.86, "failures": [], "structure_from_the_learned_potential": {"cubic_cell_side_angstrom": 10.704, "positions_angstrom": {"Al": [[5.785, 5.533, 9.822], [7.546, 5.705, 7.1], [9.67, 2.901, 7.51], [1.562, 1.049, 7.949], [7.622, 7.165, 4.408], [4.025, 4.388, 5.8], [4.219, 0.999, 10.224], [10.173, 9.791, 1.64]], "Hf": [[7.832, 10.064, 3.482], [1.95, 8.872, 9.002], [8.709, 8.651, 9.061], [1.83, 2.19, 1.304], [5.635, 8.762, 10.319], [7.024, 1.187, 1.008], [4.337, 1.371, 6.904], [7.156, 0.71, 8.302], [9.762, 2.02, 2.846], [2.893, 9.115, 1.637], [4.542, 1.291, 3.129], [5.457, 3.862, 1.774], [8.684, 3.906, 10.575], [10.356, 6.004, 8.58], [10.093, 0.847, 10.06], [2.509, 4.784, 2.985], [6.49, 9.285, 6.195], [8.349, 6.841, 1.451], [0.211, 7.501, 3.435], [1.917, 6.314, 6.03], [7.039, 2.474, 5.349], [1.491, 2.075, 5.086], [9.833, 4.768, 4.924]], "N": [[5.813, 2.802, 3.554], [8.292, 1.868, 6.99], [9.043, 8.576, 2.619], [8.301, 1.291, 4.214], [6.123, 0.596, 6.226], [6.766, 9.162, 8.206]], "O": [[4.821, 8.2, 1.403], [8.572, 6.855, 7.993], [9.29, 6.712, 4.688], [9.079, 10.529, 8.437], [6.5, 8.576, 4.097], [9.616, 5.829, 10.524], [3.051, 10.578, 7.628], [1.068, 10.624, 9.258], [0.425, 0.67, 1.206], [0.137, 0.823, 4.103], [9.143, 4.229, 8.557], [0.069, 8.022, 8.687], [1.412, 5.545, 9.411], [1.855, 4.347, 1.058], [7.059, 6.373, 2.919], [0.27, 5.476, 6.762], [5.182, 3.189, 6.272], [1.198, 7.993, 5.177], [2.534, 2.44, 7.276], [3.34, 5.138, 7.282], [7.544, 8.021, 10.681], [2.727, 3.754, 4.85], [4.924, 7.08, 9.502], [3.832, 9.923, 10.278], [4.65, 4.364, 10.448], [4.611, 8.741, 6.093], [7.442, 3.126, 1.331], [0.967, 5.558, 4.283], [6.138, 0.076, 2.54], [8.046, 4.443, 5.935], [10.575, 3.038, 5.931], [9.201, 3.836, 3.378], [8.449, 9.552, 5.427], [3.532, 8.887, 3.538], [1.054, 2.876, 3.143], [3.0, 0.469, 1.883], [0.155, 2.111, 8.581], [6.763, 6.89, 5.985], [6.529, 10.618, 10.304], [2.713, 1.984, 10.16], [3.886, 6.1, 5.086], [5.147, 1.5, 8.756], [8.769, 0.429, 1.777], [6.222, 5.298, 8.141], [2.566, 7.75, 7.404], [3.507, 2.968, 2.32], [0.936, 9.091, 2.368], [3.366, 0.993, 4.889], [0.886, 0.48, 6.385], [7.087, 5.343, 0.316], [10.197, 6.225, 2.059], [5.112, 1.833, 0.866], [8.18, 1.868, 9.906], [2.068, 6.75, 2.375], [10.191, 2.835, 0.666], [9.742, 9.549, 10.652], [2.008, 8.011, 0.055], [4.439, 5.412, 2.572]], "Sc": [[9.524, 0.52, 5.805], [1.045, 6.168, 0.652], [4.865, 7.35, 3.284]], "Y": [[4.758, 6.945, 7.298], [2.88, 4.001, 9.172], [2.675, 9.544, 5.541]]}}, "structure_relaxed_by_dft": {"cubic_cell_side_angstrom": 10.688, "positions_angstrom": {"Al": [[5.754, 5.523, 9.827], [7.526, 5.684, 7.114], [9.658, 2.907, 7.493], [1.566, 1.051, 7.947], [7.59, 7.111, 4.422], [4.019, 4.381, 5.797], [4.204, 1.017, 10.214], [10.168, 9.785, 1.627]], "Hf": [[7.82, 10.031, 3.478], [1.934, 8.866, 8.971], [8.686, 8.64, 9.054], [1.829, 2.19, 1.299], [5.633, 8.756, 10.298], [7.022, 1.178, 1.016], [4.326, 1.372, 6.886], [7.132, 0.717, 8.283], [9.741, 2.029, 2.832], [2.894, 9.109, 1.62], [4.527, 1.29, 3.123], [5.491, 3.88, 1.771], [8.671, 3.898, 10.563], [10.328, 6.001, 8.569], [10.063, 0.853, 10.029], [2.517, 4.773, 2.965], [6.473, 9.274, 6.182], [8.348, 6.824, 1.459], [0.207, 7.496, 3.429], [1.917, 6.297, 6.014], [7.043, 2.492, 5.332], [1.489, 2.075, 5.079], [9.833, 4.779, 4.931]], "N": [[5.806, 2.783, 3.542], [8.285, 1.865, 6.977], [9.045, 8.552, 2.598], [8.297, 1.276, 4.205], [6.124, 0.612, 6.213], [6.715, 9.131, 8.201]], "O": [[4.815, 8.184, 1.403], [8.551, 6.853, 7.97], [9.272, 6.714, 4.684], [9.045, 10.516, 8.424], [6.498, 8.535, 4.087], [9.579, 5.832, 10.511], [3.041, 10.56, 7.631], [1.05, 10.609, 9.238], [0.42, 0.673, 1.195], [0.139, 0.816, 4.089], [9.13, 4.23, 8.541], [0.057, 8.021, 8.667], [1.404, 5.57, 9.395], [1.853, 4.342, 1.041], [7.052, 6.331, 2.922], [0.263, 5.469, 6.753], [5.176, 3.184, 6.268], [1.187, 7.975, 5.162], [2.525, 2.438, 7.253], [3.328, 5.13, 7.279], [7.525, 7.984, 10.67], [2.727, 3.751, 4.836], [4.895, 7.066, 9.505], [3.848, 9.925, 10.273], [4.628, 4.344, 10.452], [4.597, 8.728, 6.055], [7.49, 3.1, 1.371], [0.972, 5.548, 4.268], [6.131, 0.074, 2.548], [8.042, 4.44, 5.943], [10.562, 3.042, 5.921], [9.199, 3.84, 3.388], [8.432, 9.529, 5.426], [3.525, 8.887, 3.525], [1.066, 2.864, 3.131], [2.996, 0.478, 1.859], [0.157, 2.114, 8.558], [6.738, 6.856, 5.987], [6.587, 10.582, 10.288], [2.696, 1.977, 10.123], [3.87, 6.094, 5.085], [5.141, 1.48, 8.745], [8.764, 0.41, 1.793], [6.206, 5.281, 8.155], [2.557, 7.748, 7.378], [3.52, 2.967, 2.301], [0.942, 9.082, 2.357], [3.364, 0.995, 4.886], [0.895, 0.478, 6.377], [7.041, 5.301, 0.347], [10.188, 6.197, 2.062], [5.124, 1.829, 0.856], [8.157, 1.892, 9.886], [2.068, 6.742, 2.369], [10.188, 2.835, 0.644], [9.722, 9.54, 10.63], [1.999, 8.021, 0.049], [4.44, 5.408, 2.568]], "Sc": [[9.521, 0.515, 5.798], [1.05, 6.17, 0.651], [4.856, 7.345, 3.278]], "Y": [[4.749, 6.944, 7.295], [2.858, 4.007, 9.175], [2.657, 9.525, 5.528]]}}, "run_times": ["melt and quench on the learned potential PET-MAD-S 1.6 (with VASP's single points, to correct its pressure), 6 runs (98 to 101 atoms): 4,717 to 7,023 s each on 4 vCPUs (AMD EPYC, Intel Xeon).", "r²SCAN+rVV10 relaxation in VASP, 6 runs (98 to 101 atoms): 639 to 2,450 s each on 16 vCPUs (AMD EPYC).", "r²SCAN response to a field in VASP, 4 runs (98 to 101 atoms): 1,404 to 2,978 s each on 16 vCPUs (AMD EPYC, Intel Xeon).", "r²SCAN+rVV10 force constants in VASP, 4 runs (98 to 101 atoms): 682 to 1,915 s each on 16 vCPUs (AMD EPYC).", "r²SCAN+rVV10 elastic constants in VASP, 6 runs (98 to 101 atoms): 855 to 3,315 s each on 16 vCPUs (AMD EPYC).", "HSE06 levels in VASP, 4 runs (98 to 101 atoms): 245 to 401 s each on 16 vCPUs (AMD EPYC, Intel Xeon).", "r²SCAN optical spectrum in VASP, 4 runs (98 to 101 atoms): 664 to 1,474 s each on 16 vCPUs (AMD EPYC)."]}